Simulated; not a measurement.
{"formula": "Zr8Pd3Zn", "space_group": "P4/mmm", "property": "surface energy and work function", "of": {"face": "(1 0 1)", "termination": "half a plane of Zn, with Zr at 0.26 Å beneath it as cut"}, "method": {"name": "r²SCAN on a slab", "program": "dft", "known_error": "In our r²SCAN tests, work functions were 0.2 eV too low on average and up to 0.7 (37 faces of 16 crystals), and five elements' mean surface energies within 21% of measurement; compounds' are untested."}, "notes": ["The surface stress is rough: in our test on one face of a metal, it went from 0.8 to 1.9 N/m with the mesh and the thickness.", "The cut leaves half of one plane on each side, and a face that ends in a whole plane can have very different values.", "The cut breaks 23.2 Zr–Zr (3.10 to 3.40 Å), 16.4 Zr–Pd (2.90 to 2.91 Å), 5.5 Zr–Zn (2.91 Å), 4.1 Pd–Pd (3.32 Å) and 1.4 Zn–Zn (3.32 Å) bonds per nm², for the two new faces together.", "The slab is bare and stoichiometric. A learned potential (PET-OMat) chose its cut and starting positions, from which r²SCAN relaxed it. A reconstruction may have been missed, and no other thickness was tried."], "structure": {"cell": {"a": 3.325, "c": 21.784}, "sites": [["Zr", "2g", 0, 0, 0.171], ["Zr", "2g", 0, 0, 0.3276], ["Zr", "2h", 0.5, 0.5, 0.0781], ["Zr", "2h", 0.5, 0.5, 0.4215], ["Pd", "1a", 0, 0, 0], ["Pd", "2h", 0.5, 0.5, 0.2492], ["Zn", "1b", 0, 0, 0.5]], "relaxed_in": "r²SCAN", "starting_structure": "a guess, made by putting other elements into another crystal's structure, and relaxing or resizing it with learned potentials", "slab": {"atoms": 96, "thickness_A": 13.1, "surface_cell": {"a": 3.32, "b": 44.07, "gamma": 90.0}}}, "values": {"surface_energy_J_per_m2": 1.99, "work_function_eV": 3.4, "tensile_surface_stress_averaged_over_directions_N_per_m": 2.1, "outer_atoms_move_out_from_slab_middle_A": {"Zn": -0.31}}, "ground_state": {"method": "r²SCAN", "program": "dft", "energy_above_hull_meV_per_atom": 0, "magnetic_order": "none"}, "notes_on_the_results": {"notes": ["Another cut of this face gives 1.98 J/m², as the mean of its two sides."]}, "run_times": {"this_property": ["The learned potential PET-OMat, first guess at the structure, which DFT may not use (12 atoms): 8 s on 4 vCPUs (Intel Xeon).", "The learned potential PET-OMat, screening and relaxations of candidate slabs, 3 runs (at most 112 atoms): from 58 s (1 face) to 3.5 min (15 faces) on 16 vCPUs, summing to 5.5 min.", "r²SCAN relaxation in a fixed cell, 7 runs (cell with vacuum): from 15 s (24 atoms, 64 k-points, 4 steps) to 5.5 min (48 atoms, 22 k-points, 8 steps) on 16 vCPUs, summing to 19 min.", "r²SCAN single point (12 atoms, 289 k-points, cell with vacuum): 84 s on 4 vCPUs (Intel Xeon).", "r²SCAN single point, 11 runs: from 7 s (12 atoms, 867 k-points) to 3.6 min (96 atoms, 34 k-points, cell with vacuum) on 16 vCPUs, summing to 14 min.", "Together these used 10 vCPU-hours.", "These runs were for 7 cuts of its faces together."]}}